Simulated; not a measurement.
{"formula": "LiSrBO3", "space_group": "P2_1/c", "property": "lattice thermal conductivity", "of": {"temperature_K": 600}, "method": {"name": "the phonons' Boltzmann equation with three-phonon, four-phonon and isotope scattering, and wave-like tunnelling between branches, on forces from r²SCAN", "program": "The DFT code, phono3py 4.13 and FourPhonon 1.3, with our own scripts for the force constants", "known_error": "In our test of r²SCAN near 300 K on 7 crystals with such strongly damped phonons, it was typically a factor of 1.4 from the measured value, and mostly too low."}, "notes": ["The conductivity is a mean over directions, for the perfect lattice as it is at 0 K, whether or not that survives to this temperature.", "The force constants were fitted to the forces in 70 randomly displaced supercells, with Born charges found by perturbation theory with r²SCAN.", "The strongest bonds set the cubic forces' share, which says little of a loosely held atom.", "The carriers' medians are weighted by the heat that each mode carries, and that of the free path needn't be the product of the other two. These medians follow whichever modes still carry the heat, so more scattering can raise them.", "Branches are counted from the lowest at each wavevector.", "The phonons' mesh has 245 wavevectors, and a listed mode's share of the heat is that of all its equivalent wavevectors together. The modes nearest Γ also stand for the longer waves that the mesh misses, so their shares, and those of the lowest frequencies, depend on the mesh.", "Tunnelling between branches is in the conductivity, and is left out of the shares of the heat and of the medians.", "An element's sites are numbered in the order in which the structure lists them.", "Wavevectors q are in the reciprocal axes of the conventional cell.", "The remaining notes are on the crystal's structure and ground state.", "The gap in r²SCAN is typically 20 to 30% too narrow, by our tests."], "caution": "Some of these results are doubtful; see the notes after them.", "structure": {"cell": {"a": 6.478, "b": 6.699, "c": 7.682, "beta": 122.64}, "sites": [["Li", "4e", 0.0915, 0.0918, 0.1937], ["Sr", "4e", 0.3347, 0.6238, 0.135], ["B", "4e", 0.2359, 0.135, 0.9256], ["O", "4e", 0.0582, 0.1123, 0.7168], ["O", "4e", 0.2574, 0.5098, 0.5621], ["O", "4e", 0.3851, 0.1997, 0.4924]], "relaxed_in": "r²SCAN", "starting_structure": "a measured one from the Crystallography Open Database"}, "values": {"conductivity_W_per_m_K": 1.8, "conductivity_by_axis_W_per_m_K": {"a": 1.4, "b": 2.0, "c": 1.6}, "principal_conductivities_W_per_m_K": [1.2, 2.0, 2.2], "isotopically_pure_conductivity_W_per_m_K": 1.8, "conductivity_in_100_nm_grains_W_per_m_K": 1.6, "conductivity_by_axis_within_one_100_nm_grain_W_per_m_K": {"a": 1.2, "b": 1.7, "c": 1.4}, "frequency_below_which_heat_is_carried_in_100_nm_grains_cm-1": {"50%": 63, "90%": 137}, "percent_of_heat_by_the_lowest_three_branches_in_100_nm_grains": 77, "lattice_thermal_diffusivity_mm2_per_s": 0.59, "isochoric_heat_capacity_MJ_per_m3_K": 3.08, "heat_carriers": {"median_free_path_nm": 11, "median_speed_km_per_s": 2.9, "median_lifetime_ps": 3.2, "percent_of_heat_capacity_that_carries_half_the_heat": 0.65}, "frequency_below_which_heat_is_carried_cm-1": {"50%": 61, "90%": 127}, "percent_of_heat_by_frequency_cm-1": {"0 to 40": 26, "40 to 60": 23, "60 to 80": 23, "80 to 100": 10, "100 to 120": 7, "120 to 140": 3, "140 to 160": 2, "160 to 180": 1, "180 to 200": 1, "over 200": 5}, "percent_of_heat_by_branch": {"1": 32, "2": 25, "3": 23, "4": 5, "5": 2, "6": 2, "7 to 72": 11}, "modes_that_carry_the_most_heat": [{"branch": 1, "at": "q = (0, 1/7, 0)", "equivalent_wavevectors": 2, "frequency_cm-1": 20, "speed_km_per_s": 2.8, "lifetime_ps": 36, "percent_of_heat": 3.8}, {"branch": 3, "at": "q = (1/7, 1/7, 0)", "equivalent_wavevectors": 4, "frequency_cm-1": 72, "speed_km_per_s": 6.1, "lifetime_ps": 2.9, "percent_of_heat": 2.9}, {"branch": 3, "at": "q = (0, 1/7, 0)", "equivalent_wavevectors": 2, "frequency_cm-1": 46, "speed_km_per_s": 6.2, "lifetime_ps": 5.6, "percent_of_heat": 2.9}, {"branch": 3, "at": "q = (1/7, 1/7, −1/5)", "equivalent_wavevectors": 4, "frequency_cm-1": 62, "speed_km_per_s": 5.0, "lifetime_ps": 3.8, "percent_of_heat": 2.8}, {"branch": 3, "at": "q = (1/7, 0, 0)", "equivalent_wavevectors": 2, "frequency_cm-1": 55, "speed_km_per_s": 6.7, "lifetime_ps": 3.6, "percent_of_heat": 2.8}, {"branch": 1, "at": "q = (1/7, 1/7, 0)", "equivalent_wavevectors": 4, "frequency_cm-1": 29, "speed_km_per_s": 2.8, "lifetime_ps": 11, "percent_of_heat": 2.5}, {"branch": 1, "at": "q = (1/7, 0, −1/5)", "equivalent_wavevectors": 2, "frequency_cm-1": 27, "speed_km_per_s": 2.9, "lifetime_ps": 16, "percent_of_heat": 2.5}, {"branch": 2, "at": "q = (0, 1/7, 0)", "equivalent_wavevectors": 2, "frequency_cm-1": 29, "speed_km_per_s": 4.0, "lifetime_ps": 11, "percent_of_heat": 2.4}], "heat_capacity_weighted_anharmonic_linewidth_percent_of_frequency": 7.5, "that_linewidth_without_four_phonon_scattering_percent": 4.5, "cubic_forces_at_classical_thermal_displacements_percent_of_harmonic": 21, "four_phonon_percent_of_heat_carrying_phonons_scattering": 14, "tunnelling_percent_of_conductivity": 26}, "ground_state": {"method": "r²SCAN", "program": "dft", "energy_above_hull_meV_per_atom": 0, "magnetic_order": "none"}, "notes_on_the_results": {"notes": ["The direction of the lowest principal value lies 21° from a.", "The conductivity would be 13% higher without four-phonon scattering, and unchanged in the relaxation-time approximation.", "Our own correction for the longest sound waves, which phono3py's mesh samples poorly, gives 13% of the conductivity.", "The grains' walls are taken to scatter every phonon. The conductivity in grains includes 0.48 W/(m K) of tunnelling, which was calculated again with the walls' scattering added to the modes' widths. The values by axis within one grain include tunnelling.", "Tunnelling isn't calculated again for the mean values without four-phonon scattering and with one isotope of each element, but is held at 0.48 W/(m K).", "By the fitted force constants, the lowest optical mode at Γ is 91 cm⁻¹, moving the atoms mostly along a, with 77% of its kinetic energy on Sr and 22% on O (16% on O1); and the lowest mode of the waves that double the cell, at q = (0, 1/2, 0), is 65 cm⁻¹, with 71% of its kinetic energy on Sr and 23% on O. A mode can be low because its atoms are heavy, so these shares needn't show which atom is held most loosely.", "At 600 K its phonons are strongly damped. Heat then also shifts their frequencies, which is left out, and can change the value by a third or more.", "A separate calculation of its harmonic spectrum, by frozen waves, found no imaginary mode at its own wavevectors."]}, "run_times": {"this_property": ["Drawing of randomly displaced supercells: 3 s on 4 vCPUs (AMD EPYC).", "r²SCAN single point, 66 runs: from 9 s (120 atoms, 2 k-points) to 26 s (120 atoms, 2×2×2 k-mesh) on 16 vCPUs, summing to 16 min.", "r²SCAN single point, 8 runs (72 atoms, 4 k-points): 18 to 24 s each on 4 vCPUs (AMD EPYC), summing to 2.8 min.", "r²SCAN DFPT permittivity and Born charges with their ground state (24 atoms, 36 k-points, further k-points of its own for the field's response): 25 s on 16 vCPUs (Intel Xeon).", "phono3py and FourPhonon, phonon Boltzmann transport with three-phonon scattering and randomly sampled four-phonon processes, after a fit of force constants to given forces (24 atoms, 245 three-phonon q-points): 6.5 min on 16 vCPUs (Intel Xeon).", "Together these used 6.3 vCPU-hours."]}}